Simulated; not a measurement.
{"formula": "Ba2MgBiSb", "space_group": "Cmc2_1", "property": "point defect", "of": {"defect": "O on Bi's site"}, "method": {"name": "HSE06 supercell at one k-point, with the atoms held where r²SCAN+rVV10 left them after a search in PBEsol, and corrected for its size", "program": "VASP 6.6.1, with our DFT code for the band gap and the permittivities, and pydefect 0.10.1 for the correction"}, "notes": ["Charges from +1 to −3 were calculated, in a supercell of 50 atoms whose images lie 12.8 Å apart. There, at one mean-value k-point, away from Γ, VASP relaxed 20 defect structures with PBEsol, and then, with r²SCAN+rVV10, the best at each charge that the defect held. A relaxation stops, often at its first step in the second functional, once it is predicted to gain under 4 meV more in the first or 8 meV in the second, and that gain is counted. One that runs out of steps may have up to 50 meV left. The size correction (after Kumagai and Oba) uses a static permittivity of 15.3 to 15.9 by axis.", "Only the nearest neighbours are listed, so longer bonds may be left out.", "The remaining notes are on the crystal's structure and ground state.", "The ground state's two gaps alone don't show whether spin–orbit coupling has inverted the bands.", "Without spin–orbit coupling, the gap in r²SCAN+rVV10 of a compound of Pb, Bi or Po can be far wider than the real one, as it is in PbTe and Bi₂Te₃.", "With spin–orbit coupling a gap in r²SCAN+rVV10 is usually too narrow, unless the bands are inverted, so it needn't be nearer the real one than the gap without."], "caution": "Some of these results are doubtful; see the notes after them.", "values": {"host_band_gap_eV": 1.19, "stable_charges": [1, 0], "transition_levels": [{"charges": "+1/0", "above_valence_band_eV": 0.98, "below_conduction_band_eV": 0.22}]}, "structure": {"cell": {"a": 4.957, "b": 18.597, "c": 8.423}, "sites": [["Ba", "4a", 0, 0.033, 0], ["Ba", "4a", 0, 0.2022, 0.3171], ["Mg", "4a", 0, 0.4085, 0.145], ["Bi", "4a", 0, 0.1693, 0.7258], ["Sb", "4a", 0, 0.44, 0.7946]], "relaxed_in": "r²SCAN+rVV10", "starting_structure": "a calculated one from the Open Quantum Materials Database"}, "ground_state": {"method": "r²SCAN+rVV10", "program": "our DFT code", "energy_above_hull_meV_per_atom": 5, "magnetic_order": "none"}, "notes_on_the_results": {"notes": ["VASP then ran HSE06 on four of the defect's structures and on the perfect cell, with the atoms held. Those are the states that were stable in r²SCAN or might become so, and the hybrid hasn't tested any other charge. The valence-band top is the perfect cell's highest level, moved by r²SCAN's step from its k-point to the true top, and the gap of 1.2 eV is HSE06's by our DFT code. These values leave out spin–orbit coupling, which narrows the ground state's gap by 0.30 eV.", "As the Fermi level rises through the gap, the defect's charge goes from +1 to 0. (+1/0) lies 0.98 eV above the valence-band top and 0.22 eV below the conduction-band bottom. No negative state was found to be stable in the gap (though the crossing (0/−1) lies only 0.07 eV inside the conduction band).", "Counting from the valence-band top, the study from r²SCAN+rVV10's energies, in the same gap, has (+1/0) at 0.89 eV.", "At a charge of +1, it has 2 Mg at 2.05 Å and 2 Ba at 2.85 to 2.89 Å, where Bi had 2 Mg at 2.95 Å and 4 Ba at 3.43 to 3.53 Å (of which 2 Ba are now 4.76 to 4.81 Å away), and lies 1.4 Å off the site. At a charge of 0, with one unpaired electron and 51% of the atoms' spin on one O and three Ba, it has 2 Mg at 2.01 to 2.05 Å and 3 Ba at 2.83 to 2.92 Å, where Bi had 2 Mg at 2.95 Å and 4 Ba at 3.43 to 3.53 Å (of which 2 Ba are now 4.80 to 4.94 Å away), and lies 1.6 Å off the site.", "Another form of this crystal is 1 meV per atom lower, so this one may be unstable to a distortion that this supercell can't hold."], "on_the_method": {"known_error": "Twenty donors' levels were 0.13 eV from measured ones on average, but the eight deeper than 0.1 eV were 0.3 off and the worst 1.2."}}, "run_times": {"this_property": ["Our DFT code, r²SCAN single point, 2 runs (10 atoms): 15 s (24 k-points) and 37 s (144 k-points) on 4 vCPUs (AMD EPYC).", "Our DFT code, r²SCAN single point with band energies, 2 runs (10 atoms, 24 k-points): 18 s (bands at 9 k-points) and 37 s (bands at 47 k-points) on 4 vCPUs (AMD EPYC).", "Our DFT code, HSE06 single point with band energies (10 atoms, 48 k-points, bands at 2 k-points): 1.8 min on 32 vCPUs (AMD EPYC).", "Our DFT code, r²SCAN single point with band energies (10 atoms, 48 k-points, bands at 4 k-points): 18 s on 4 vCPUs (AMD EPYC).", "Our DFT code, r²SCAN DFPT Γ-point phonons, permittivity and Born charges with their ground state (10 atoms, 60 k-points, 225-point k-mesh for the density and further k-points of its own for the field's response): 2.5 min on 16 vCPUs (AMD EPYC).", "pydefect, finite-size charge corrections, 24 runs: 2 to 3 s each on 4 vCPUs (AMD EPYC), summing to 51 s.", "Its runs, timed or not, include those on the perfect crystal, and the semilocal search for the defect's structures."]}}